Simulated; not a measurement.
{"formula": "Cs3Cr2I9", "space_group": "R-3c", "property": "band gap", "method": {"name": "HSE06, without phonons or spin–orbit coupling, but for the values that name the coupling", "program": "dft", "known_error": "In our tests on 44 magnetic insulators of 3d metals, HSE06 missed the measured gap, mostly an edge of absorption, by 0.7 eV on average, and was usually too wide."}, "notes": ["That is with the moments along c, and is only an estimate, since a magnet's band edges may be other states in the two methods.", "The remaining notes are on the crystal's structure and ground state.", "A real form can lie above another if it is made at high pressure or temperature. DFT can also misrank two forms, as r²SCAN puts rutile above anatase, and hcp Co above bcc.", "r²SCAN+U+rVV10 can choose the wrong magnetic order, or give one to a crystal that really has none."], "caution": "The crystal's structure or ground state is in some doubt; see the notes after the results.", "structure": {"cell": {"a": 13.792, "c": 20.461}, "sites": [["Cs", "18e", 0.3392, 0, 0.25], ["Cr", "12c", 0, 0, 0.1628], ["I", "18e", 0.8428, 0, 0.25], ["I", "36f", -0.0017, 0.1649, 0.0921]], "relaxed_in": "r²SCAN+U+rVV10 (U = 1 eV on Cr)", "starting_structure": "a measured one from the Crystallography Open Database"}, "values": {"band_gap_eV": 1.88, "gap_type": "direct", "valence_top_at": "Γ", "conduction_bottom_at": "Γ", "least_direct_gap_eV": 1.88, "band_gap_with_spin_orbit_eV": 1.75, "sizes_of_the_largest_moments_within_atomic_spheres_μB": {"Cr": 3.17}}, "ground_state": {"method": "r²SCAN+U+rVV10", "program": "dft", "energy_above_hull_meV_per_atom": 16, "band_gap_eV": 1.2, "band_gap_with_spin_orbit_eV": 1.07, "magnetic_order": "antiferromagnetic"}, "notes_on_the_results": {"notes": ["The gap with spin–orbit coupling is HSE06's, less the 0.13 eV that the coupling takes from the gap in r²SCAN+U+rVV10 on this structure.", "The remaining notes are on the crystal's structure and ground state.", "Its volume ends 6% smaller than in the measured structure from which it began, which is beyond the usual error.", "The crystal lies 16 meV per atom above another structure of this formula, a measured one (COD 1530275) in space group P6_3/mmc.", "The ground state's band edges weren't searched for again with spin–orbit coupling, so its gap with that may be too wide."]}, "run_times": {"this_property": ["HSE06 single point with band energies (28 atoms, 4 k-points, bands at 3 k-points, spin-polarised): 3.7 min on 32 vCPUs (Intel Xeon)."]}}